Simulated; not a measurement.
{"formula": "Y2Ru2Zn", "space_group": "C2/c", "property": "magnetic ground state among collinear orders", "method": {"name": "r²SCAN", "program": "dft", "known_error": "On metals with no moment on V to Ni or in an f shell in our tests, it told rightly whether a magnet has a net moment or is an antiferromagnet in 4 of 7, gave moments to 7 of 18 that have no magnetic order, and made weak magnets' moments several times too large. Its competing phases and elements may have used any of our builds. Put on one zero, their energies agreed within 0.13 meV per atom in nine of ten, but about one magnetic run in fifty ended in another state."}, "notes": ["The moments are spins alone, and a site's is that within a sphere whose radius is about 0.4 of its atom's shortest bond."], "caution": "Some of these results are doubtful; see the notes after them.", "structure": {"cell": {"a": 9.562, "b": 5.446, "c": 7.964, "beta": 105.32}, "sites": [["Y", "8f", 0.1479, 0.1483, 0.1482], ["Ru", "8f", 0.1384, 0.3549, 0.5091], ["Zn", "4e", 0, 0.6353, 0.25]], "relaxed_in": "r²SCAN", "starting_structure": "a calculated one from the Alexandria database"}, "values": {"magnetic_order": "ferromagnetic", "kind_of_order_is_decided_in_this_method": false, "net_moment_μB_per_formula_unit": 0.73, "magnetisation_T": 0.085, "site_moments_μB": {"Ru": 0.34}, "spin_polarisation_at_fermi_level_percent": -7, "list_of_orders": [{"order": "parallel spins", "energy_meV_per_magnetic_atom": 0}, {"order": "spins opposed in all of the Ru–Ru pairs at 4.28 Å", "energy_meV_per_magnetic_atom": 1.7}, {"order": "no moments", "energy_meV_per_magnetic_atom": 14.3}]}, "ground_state": {"method": "r²SCAN", "program": "dft", "energy_above_hull_meV_per_atom": 43}, "notes_on_the_results": {"notes": ["By their coarse meshes of k-points, the list's energies can be several meV off.", "The polarisation is averaged over about 0.1 eV, and is negative since it favours the minority spin.", "Another structure of this formula, one from OQMD in space group Immm, lies 35 meV per atom below the crystal.", "The magnetic order is undecided, since the lowest states are too close to rank with confidence. One of them has opposed spins and no net moment, and the values are for another. DFT often gives a metal weak moments that the real one lacks, so this one's may not be real.", "This is the lowest state found from 12 collinear starts. The list's distances and energies, per Ru, are from rougher runs with fewer k-points, on the structure relaxed from parallel spins. With the full k-points, and relaxed only where that promised a gain, the best other state lies 2.9 meV per Ru higher.", "The ground state leaves out spin–orbit coupling, which is strong on Ru, and can change or remove the moments, and with them the order and any gap."]}}